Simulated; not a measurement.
{"formula": "SrMgSi", "space_group": "Pnma", "property": "point defect", "of": {"defect": "Mg on Sr's site"}, "method": {"name": "HSE06 supercell at one k-point, with the atoms held where r²SCAN left them after a search in PBEsol, and corrected for its size", "program": "VASP 6.6.1, with our DFT code for the band gap and the permittivities, and pydefect 0.10.1 for the correction"}, "notes": ["Charges from +2 to −2 were calculated, in a supercell of 48 atoms whose images lie 11.5 Å apart. There, at one mean-value k-point, away from Γ, VASP relaxed 15 defect structures with PBEsol, and then, with r²SCAN, the best at each charge that the defect held. A relaxation stops, often at its first step in the second functional, once it is predicted to gain under 4 meV more in the first or 8 meV in the second, and that gain is counted. One that runs out of steps may have up to 50 meV left. The size correction (after Kumagai and Oba) uses a static permittivity of 24 to 30 by axis, from our DFT code's perturbation theory with r²SCAN. That functional gives this crystal a direct gap of only 0.27 eV, so the permittivity is a rough one, from a coarse k-mesh that avoids the points of high symmetry.", "VASP then ran HSE06 on one of the defect's structures and on the perfect cell, with the atoms held. Those are the states that were stable in r²SCAN or might become so, and the hybrid hasn't tested any other charge. The valence-band top is the perfect cell's highest level, moved by r²SCAN's step from its k-point to the true top, and the gap of 0.4 eV is HSE06's by our DFT code.", "An electron that might trap itself beside it wasn't sought. Only the nearest neighbours are listed, so longer bonds may be left out.", "The remaining notes are on the crystal's structure and ground state.", "A real form can lie above another if it is made at high pressure or temperature. DFT can also misrank two forms, as r²SCAN puts rutile above anatase, and hcp Co above bcc."], "caution": "The crystal's structure or ground state is in some doubt; see the notes after the results.", "structure": {"cell": {"a": 7.82, "b": 4.597, "c": 8.476}, "sites": [["Sr", "4c", 0.0139, 0.25, 0.1843], ["Mg", "4c", 0.1427, 0.25, 0.5646], ["Si", "4c", 0.2824, 0.25, 0.8923]], "relaxed_in": "r²SCAN", "starting_structure": "a calculated one from the Materials Project"}, "values": {"host_band_gap_eV": 0.35, "stable_charges": [0], "transition_levels": []}, "ground_state": {"method": "r²SCAN", "program": "our DFT code", "energy_above_hull_meV_per_atom": 12, "magnetic_order": "none"}, "notes_on_the_results": {"notes": ["The defect is neutral at every Fermi level, with no level found in the gap. No positive state was found to be stable in the gap. No negative state was found to be stable in the gap.", "Counting from the valence-band top, the study from r²SCAN's energies, in the same gap, has no level in the gap.", "At a charge of 0, it has 5 Si at 2.89 to 3.45 Å, 6 Mg at 3.33 to 3.63 Å and 2 Sr at 3.75 Å, where Sr had 5 Si at 3.25 to 3.33 Å, 6 Mg at 3.36 to 3.68 Å and 2 Sr at 3.88 Å, and lies 0.3 Å off the site.", "The remaining notes are on the crystal's structure and ground state.", "The crystal lies 12 meV per atom above another structure of this formula, one built by analogy with a form of BaMgSi, in space group P4/nmm.", "In r²SCAN, a gap as narrow as this crystal's is often half the real one, or less."], "on_the_method": {"known_error": "This sort of defect wasn't checked systematically, but donors' levels deeper than 0.1 eV were 0.3 eV from measured ones on average, and anion vacancies' 0.5 eV."}}, "run_times": {"this_property": ["Our DFT code, r²SCAN single point (12 atoms, 45 k-points): 5 s on 4 vCPUs (AMD EPYC).", "Our DFT code, HSE06 single point with band energies, 2 runs (12 atoms, 54 k-points, bands at 4 k-points): 80 to 91 s each on 16 vCPUs (Intel Xeon).", "Our DFT code, r²SCAN single point with band energies (12 atoms, 72 k-points, bands at 4 k-points): 7 s on 4 vCPUs (AMD EPYC).", "Our DFT code, r²SCAN DFPT permittivity and Born charges with their ground state (12 atoms, 45 k-points): 98 s on 16 vCPUs (Intel Xeon).", "Our DFT code, r²SCAN DFPT Γ-point phonons with their ground state (12 atoms, 45 k-points): 7.0 min on 16 vCPUs (Intel Xeon).", "pydefect, finite-size charge corrections, 12 runs: 2 to 5 s each on 4 vCPUs, summing to 33 s.", "Its runs, timed or not, include those on the perfect crystal, and the semilocal search for the defect's structures."]}}